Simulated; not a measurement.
{"formula": "CaBiTaO6", "space_group": "P-31c", "property": "elastic stiffness", "method": {"name": "r²SCAN, from the stresses under strains of about 1% with the atoms relaxed, at 0 K", "program": "dft", "known_error": "In our tests of r²SCAN on semiconductors and insulators without moments, the bulk modulus was typically 6% from the measured one (167 crystals), and the shear modulus 4%, mostly too high (57)."}, "notes": ["The constants are the independent ones, in Voigt's notation, with x along a and y in the plane of a and b.", "The first three moduli are a polycrystal's, as Hill's means of Reuss's and Voigt's bounds, and they give the sound speeds and the Debye temperature. The hydrostatic bulk modulus is a single crystal's, in the limit of zero pressure. The minimum conductivity is Cahill's estimate of what vibrations alone would carry in the same solid fully disordered, at high temperature, and isn't the crystal's.", "An elastically stable crystal can still have unstable vibrations.", "The values leave out spin–orbit coupling.", "The remaining notes are on the crystal's structure and ground state.", "The gap in r²SCAN is typically 20 to 30% too narrow, by our tests."], "structure": {"cell": {"a": 5.43, "c": 9.923}, "sites": [["Ca", "2b", 0, 0, 0], ["Bi", "2c", "1/3", "2/3", 0.25], ["Ta", "2d", "2/3", "1/3", 0.25], ["O", "12i", 0.0148, 0.3746, 0.6383]], "relaxed_in": "r²SCAN", "starting_structure": "a calculated one from the Alexandria database"}, "values": {"bulk_modulus_GPa": 98.4, "shear_modulus_GPa": 45.2, "young_modulus_GPa": 118, "poisson_ratio": 0.3, "elastically_stable": true, "elastic_constants_GPa": {"C11": 220, "C12": 119, "C13": 55.1, "C33": 97.6, "C44": 41.5, "C15": 9.8}, "density_g_per_cm3": 6.89, "hydrostatic_bulk_modulus_GPa": 86.1, "bulk_modulus_bounds_GPa": [86.1, 111], "shear_modulus_bounds_GPa": [43.0, 47.4], "universal_anisotropy_index": 0.8, "bulk_over_shear_modulus": 2.18, "young_moduli_along_x_y_z_GPa": [144, 144, 79.7], "linear_compressibilities_along_x_y_z_per_TPa": [1.57, 1.57, 8.47], "longitudinal_sound_speed_km_per_s": 4.8, "transverse_sound_speed_km_per_s": 2.56, "mean_sound_speed_km_per_s": 2.86, "debye_temperature_K": 353, "minimum_lattice_thermal_conductivity_W_per_m_K": 0.95}, "ground_state": {"method": "r²SCAN", "program": "dft", "energy_above_hull_meV_per_atom": 100, "magnetic_order": "none"}, "run_times": {"this_property": ["r²SCAN relaxation in a fixed cell for the elastic constants, 5 runs (18 atoms, 75 k-points): from 7 s (1 step) to 15 s (6 steps) on 16 vCPUs (AMD EPYC), summing to 65 s."]}}